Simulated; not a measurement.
{"formula": "Sc8InAl2", "space_group": "Immm", "property": "relaxed structure and formation energy", "method": {"name": "r²SCAN", "program": "our DFT code", "known_error": "On alloys and other crystals with few anions or none in our tests, it missed measured formation enthalpies by 0.05 eV per atom and volumes by 1.5% on average. Its competing phases and elements may have used any of our builds. Put on one zero, their energies agreed within 0.13 meV per atom in nine of ten, but about one magnetic run in fifty ended in another state."}, "notes": ["A learned potential took the relaxation's first steps, and DFT finished it. No distortion of lower symmetry was looked for, except any that an order of spins or orbitals brings, so the crystal may be unstable against one.", "The hull is built from a list of measured and predicted phases of these elements, in the same method. Most of those were relaxed by a learned potential and then loosely by DFT, which in a few left the potential's cell as it was.", "In our tests the cohesive energies of 22 transition metals missed by 0.4 eV per atom on average, and a compound carries its elements' errors in proportion.", "The states at the Fermi level are averaged over about 0.1 eV.", "A label such as Sc1 counts that element's sites, in the structure's order.", "The formation energy is relative to hcp Sc (ferromagnetic in r²SCAN, unlike the real metal; the moments lower that metal by about 40 meV per Sc atom), tetragonal In and fcc Al.", "Our list of phases has no other structure of this formula, so none was compared.", "r²SCAN can give a metal moments that are too large, or that the real one lacks, and can choose the wrong order."], "structure": {"cell": {"a": 4.708, "b": 7.562, "c": 14.042}, "sites": [["Sc", "4g", 0, 0.3011, 0], ["Sc", "4i", 0, 0, 0.1514], ["Sc", "8l", 0, 0.2155, 0.3429], ["In", "2b", 0, 0.5, 0.5], ["Al", "4j", 0.5, 0, 0.3078]], "relaxed_in": "r²SCAN", "before_relaxation": {"source": "a calculated one from the Alexandria database", "space_group": "Immm", "cell": {"a": 4.691, "b": 7.655, "c": 13.874}, "sites": [["Sc", "4g", 0, 0.3066, 0], ["Sc", "4i", 0, 0, 0.1507], ["Sc", "8l", 0, 0.2141, 0.3403], ["In", "2b", 0, 0.5, 0.5], ["Al", "4j", 0.5, 0, 0.308]]}}, "values": {"formation_energy_eV_per_atom": -0.268, "energy_above_hull_meV_per_atom": 80, "cohesive_energy_eV_per_atom": 4.07, "band_gap_eV": 0.0, "states_at_fermi_level_per_eV_per_atom": 0.71, "unenhanced_sommerfeld_coefficient_mJ_per_K2_per_mol_of_atoms": 1.67, "density_g_per_cm3": 3.51, "volume_Å3_per_atom": 22.72, "magnetic_order": "antiferromagnetic", "kind_of_order_is_decided_in_this_method": true, "net_moment_μB_per_formula_unit": 0.0, "dimensions_of_bonding": 3, "is_polar": false, "nearest_neighbours_Å": {"Sc–Al": 2.9, "Sc–Sc": 3.01, "Sc–In": 3.08}, "neighbours": {"Sc1": "7 Sc (1 at 3.01, 2 at 3.12 and 4 at 3.23 Å), 2 Al at 3.09 Å and 2 In at 3.28 Å", "Sc2": "8 Sc (2 at 3.12, 2 at 3.14 and 4 at 3.19 Å), 2 In at 3.17 Å and 2 Al at 3.22 Å [cuboctahedron]", "Sc3": "3 Al (2 at 2.90 and 1 at 3.02 Å), 1 In at 3.08 Å and 8 Sc at 3.14 to 3.55 Å", "In": "12 Sc (4 at 3.08, 4 at 3.17 and 4 at 3.28 Å) [cuboctahedron]", "Al": "10 Sc at 2.90 to 3.22 Å"}, "lowest_mixture_of_other_formulas": [{"formula": "Sc3Al", "space_group": "P6_3/mmc", "share_of_atoms": 0.364, "formation_energy_eV_per_atom": -0.295, "structure_is_from": "the Materials Project"}, {"formula": "Sc3In", "space_group": "P6_3/mmc", "share_of_atoms": 0.364, "formation_energy_eV_per_atom": -0.382, "structure_is_from": "the Materials Project"}, {"formula": "Sc2Al", "space_group": "P6_3/mmc", "share_of_atoms": 0.273, "formation_energy_eV_per_atom": -0.376, "structure_is_from": "the Materials Project"}], "energy_above_that_mixture_meV_per_atom": 80}, "repeats": [{"of": "relaxation and ground state", "report": ["VASP relaxed Sc₈InAl₂ again in r²SCAN, from our DFT code's structure but with its own starting spins, with VASP's own PAW files and energies of the elements. Our DFT code's values are in brackets.", "It has space group C2/m, where our DFT code's has space group Immm.", "Formation energy: −0.279 eV per atom (−0.268).", "Volume: 22.51 Å³ per atom (22.72).", "Gap: 0.00 eV (0.00).", "Net moment: 0.00 μB per formula unit (0.00).", "Largest site moment: 0.39 μB (0.51).", "Magnetism: antiferromagnetic, with no net moment. Spins are parallel out to 3.14 Å, and opposed in all of the Sc4–Sc4 pairs at 3.19 Å and in none of the Sc1–Sc3 pairs at 3.23 Å. The moments within atomic spheres, whose radii are about 0.4 of each atom's shortest bond and so grow with it, are Sc4 ±0.39, Sc3 ±0.30, Sc1 ±0.22, Sc2 ±0.12, In ±0.06, Al ±0.03 μB.", "This is the lowest state found from 60 collinear starts. On the structure relaxed from parallel spins, rougher runs with fewer k-points give the states these energies in meV per magnetic atom, by the share of Sc–Sc pairs that are opposed: none at 2.99 Å, half at 3.13 Å and none at 4.71 Å (0.4 μB on Sc), −6.4; all at 2.99 Å, 1/4 at 3.13 Å and none at 4.71 Å, −6.2; parallel, 0; none at 2.99 Å, half at 3.13 Å and all at 4.71 Å (0.3 μB on only 5/8 of the Sc), +22. The order that ends lowest has all at 2.99 Å, none at 3.13 Å and none at 4.71 Å opposed. With each relaxed and with the full k-points, this state lies 31 meV per magnetic atom below parallel spins. The list leaves out further states, from +24 up. The atoms that count as magnetic here are 3/4 of the Sc.", "This order ends lower than any in the list, after a relaxation that strains the crystal by up to 3.0% and shifts atoms by up to 0.64 Å.", "A start with parallel spins that is relaxed from this order's structure ends 5.4 meV per magnetic atom above it. So the larger difference holds a change of structure, and isn't counted as a coupling of the spins."], "run_times": {"this_calculation": ["The learned potential PET-OMat, finite-difference Hessian to precondition DFT's relaxation, 3 runs: from 10 s (11 atoms) to 19 s (22 atoms) on 4 vCPUs (AMD EPYC), summing to 39 s."]}}], "run_times": {"relaxation_and_ground_state": ["The learned potential PET-MAD, first guess at the structure, which DFT may not use (11 atoms): 12 s on 4 vCPUs (Intel Xeon).", "Our DFT code, r²SCAN single point, 2 runs (11 atoms): 13 s (192 k-points, light settings) and 18 s (45 k-points, spin-polarised) on 4 vCPUs (AMD EPYC).", "Our DFT code, r²SCAN single point, 54 runs (spin-polarised): from 9 s (11 atoms, 192 k-points, light settings) to 67 s (44 atoms, 48 k-points, light settings) on 16 vCPUs, summing to 21 min.", "Our DFT code, r²SCAN relaxation, 2 runs (spin-polarised): 19 s (11 atoms, 144 k-points, 6 steps) and 28 s (22 atoms, 72 k-points, 5 steps) on 16 vCPUs (AMD EPYC).", "Our DFT code, r²SCAN single point, 6 runs (11 atoms, 192 k-points, spin-polarised, light settings): 48 s to 3.3 min each on 16 vCPUs (AMD EPYC), summing to 13 min.", "Our DFT code, r²SCAN single point with band energies (22 atoms, 216 k-points, bands at 114 k-points, spin-polarised): 72 s on 16 vCPUs (AMD EPYC).", "Together these used 9.5 vCPU-hours."]}}